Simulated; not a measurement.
{"property": "XPS core-level shifts at a defect", "host": "monoclinic HfO₂", "formula": "HfO2", "space_group": "P2_1/c", "defect": "Mo on a site of Hf", "symbol": "Mo_Hf(+2)", "charge": 2, "series": ["Core-level shifts of the host's atoms around a guest on a site of Hf in monoclinic HfO₂"], "method": "Every value is calculated by DFT, and not measured, in the plane-wave PAW program VASP 6.6.1. The cell has 144 sites, on a lattice from r²SCAN in our DFT code, with one mean-value k-point, a cutoff of 410 eV and the PAW files Hf_sv_GW, Mo_sv and O. The start is the lowest state of this charge in an earlier search of many sites, shapes and spins, in r²SCAN and HSE06. Its relaxation is in the meta-GGA r²SCAN, as a closed shell. That state's bonds, charges and core levels are used to choose at most three atoms, within 5.5 Å of the defect. On that structure, r²SCAN, the screened hybrid HSE06 and the GGA PBEsol give each one's binding energy as the difference of two total energies (ΔSCF), without and with a whole core hole. Its electron leaves the cell, the valence electrons relax, and the atoms and the other core electrons are held. The hole has no spin, and there is no spin–orbit coupling. Such an energy holds a constant of the PAW file, so only its shift is given, from a reference in the same supercell. Our own code aligns each cell with the perfect one by its far atoms' core levels, and takes out the potential of a charged defect's images, as Kumagai and Oba's point charges (Phys. Rev. B 89, 195205) in the crystal's calculated static permittivity. Bader charges are from critic2, with the smooth valence density summed in the whole density's basins, so they can differ from all-electron ones. The warm-ups start from neutral atoms' density, which in a charged cell draws a harmless warning from VASP's mixer (BRMIX).", "definitions": "A positive shift is to a higher binding energy. It's that between two peaks of one sample, with one Fermi level, in the limit of few defects. A defect that moves the Fermi level also moves all the peaks together, which isn't counted. A charged defect's own potential is counted, with no screening by free carriers or by a nearby defect of the other sign. The initial-state part is from the Kohn–Sham core level in the ground state, and the screening part is the rest, which is negative where the electrons screen the hole better than at the reference. The final state is the one that an SCF with a closed shell reached, and there are no satellites, widths or intensities. Few atoms lie beside a dilute defect, so a shift doesn't show that its peak could be seen. A small v is a vacancy.", "lab_check": "This method missed its lab check, whose mark was a mean miss of 25%. On 36 shifts of a host's atom with one or two known bonds changed, r²SCAN's mean miss was 0.63 eV, or 56% of the measured shifts' mean size (59% in HSE06 and 52% in PBEsol). Of the 34 that were measured at 0.3 eV or more, it gave 33 the right sign and 1 almost no shift, but it gave the smaller shift of Si–H in silicon the wrong sign. All are lines of O, C, Si, Ge or As, so no metal's line was checked, and none was measured at a lone defect in a bulk crystal. They are of the same bond at a surface, at an interface or in a film, where its strain, screening and charge differ. Our shift was too large in 13 of the 14 where our defect was charged (mostly O–H), and too small in 15 of the 22 where it was neutral. On 6 shifts between two forms of a guest, mostly in heavily doped or implanted samples, r²SCAN's mean miss was 2.55 eV (89%), with every sign right. Most of that miss is from two shifts in SiO₂ between forms of opposite charge, which it made about 2.5 times too large.", "known_error": "In our tests in r²SCAN, a cell about twice as large moved 35 shifts at 16 charged defects by a mean 0.02 eV (1.5% of their mean size) and at most 0.08, and 12 shifts at 6 neutral ones by a mean 0.04 eV (6%) and at most 0.15, at a deep defect in silicon. A cutoff of 600 eV with harder PAW files for the light elements moved 20 shifts by a mean 0.01 eV (0.7%). Like atoms' core levels in the perfect cells differ by up to 0.04 eV, and mostly by under 0.01, so a shift of under 0.1 eV means little. Searching 47 defects again, with three times the random moves, found a state that was over 0.1 eV lower at 5 of their 154 stable charges (3%), all in oxides.", "notes": ["Mo's own line isn't given, as this defect is the reference for Mo's other forms in this crystal.", "In our tests on a few gas molecules, this PAW file for Hf, with its frozen core, made Hf 4f shifts from the HfO₂ molecule's line about 0.3 eV (19%) larger than all-electron ΔSCF's in PySCF."], "lines": [{"line": "O 1s", "atom": "O2", "which": "the O whose bonds the defect changes most, or one of several such, which is on or near a site of its own, 1.8 Å from the nearest part of the defect", "neighbours_in_r²SCAN": "1 Mo at 1.85 Å and 2 Hf at 2.21 to 2.28 Å", "Bader_charge_in_r²SCAN_e": -1.09, "against": "the line of O on the same kind of site in the perfect crystal", "shift_eV": {"r²SCAN": 1.37, "HSE06": 1.47, "PBEsol": 1.28}, "shift_from_the_mean_line_of_all_its_sites_eV": {"r²SCAN": 1.12, "HSE06": 1.21, "PBEsol": 1.04}, "agreement_between_methods": "The three methods agree on the sign. They span 0.19 eV, or 14% of their mean size.", "parts_in_r²SCAN_eV": {"initial_state": 2.0, "screening": -0.63}, "alignment_and_images_included_in_r²SCAN_eV": 0.36, "reference_sites_in_r²SCAN": [{"share": 0.5, "neighbours": "4 Hf at 2.14 to 2.25 Å", "Bader_charge_e": -1.35, "shift_from_the_mean_eV": 0.24}, {"is_this_atom's": true, "share": 0.5, "neighbours": "3 Hf at 2.04 to 2.14 Å", "Bader_charge_e": -1.29, "shift_from_the_mean_eV": -0.24}]}, {"line": "Hf 4f", "atom": "Hf17", "which": "of the Hf at and around the defect, the one with the largest initial-state shift, which is on or near a site of its own, 4.0 Å from the nearest part of the defect", "neighbours_in_r²SCAN": "7 O at 2.03 to 2.22 Å", "Bader_charge_in_r²SCAN_e": 2.67, "against": "the line of Hf in the perfect crystal", "shift_eV": {"r²SCAN": 0.56, "HSE06": 0.58, "PBEsol": 0.54}, "agreement_between_methods": "The three methods agree on the sign. They span 0.04 eV, or 7% of their mean size.", "parts_in_r²SCAN_eV": {"initial_state": 0.58, "screening": -0.02}, "alignment_and_images_included_in_r²SCAN_eV": 0.34, "reference_sites_in_r²SCAN": [{"neighbours": "7 O at 2.04 to 2.25 Å", "Bader_charge_e": 2.65}]}], "structure_in_r²SCAN": {"shape": "One Mo lies on a 7-fold site of Hf, with 7 O at 1.85 to 2.26 Å.", "largest_force_eV_per_Å": 0.03, "triplet_above_the_closed_shell_at_this_structure_and_k_point_eV": 2.27, "nearest_and_most_shifted_atoms": {"columns": "atom, x, y and z (Å from the defect's middle), Bader charge (e), and initial-state shift (eV; Hf 4f and O 1s) from its own site in the perfect crystal, or for one of the defect's own atoms from its reference", "rows": ["Mo1 0.000 0.000 0.000 +2.81 –", "O2 1.088 -1.351 -0.628 -1.09 +2.00", "O3 1.520 1.066 0.266 -1.11 +1.62", "O4 -0.623 1.372 -1.252 -1.21 +1.30", "O5 -1.491 -0.999 0.888 -1.22 +1.19", "O6 0.659 -0.567 1.843 -1.19 +1.07", "O7 -1.115 -0.996 -1.595 -1.27 +0.82", "O8 -1.079 1.557 1.228 -1.30 +0.46", "Hf9 2.438 0.464 2.231 +2.66 +0.52", "Hf10 0.381 -2.147 -2.640 +2.65 +0.47", "Hf11 -0.460 -2.144 2.648 +2.66 +0.46", "Hf12 -2.268 -2.571 -0.435 +2.65 +0.36", "Hf13 -2.251 2.627 -0.374 +2.66 +0.36", "Hf14 -2.690 0.497 2.215 +2.65 +0.31", "Hf15 -1.832 0.453 -3.038 +2.66 +0.39", "O16 -3.433 1.143 0.336 -1.28 +0.33", "Hf17 2.882 2.664 -0.449 +2.67 +0.58", "O18 3.889 1.589 1.190 -1.35 +0.56"]}, "primitive_cell_Å": ["5.1136 0.0000 -0.0068", "0.0000 5.1816 0.0000", "-0.8647 0.0000 5.2237"], "supercell_matrix": [[-1, 2, -1], [1, 2, 1], [2, -1, -1]], "nearest_image_Å": 12.4}, "run_times": ["r²SCAN relaxation in VASP, with core levels and a triplet's single point (144 atoms): 935 s on 16 vCPUs (AMD EPYC).", "r²SCAN relaxation of the perfect cell in VASP, with core levels and Bader charges (144 atoms): 341 s on 16 vCPUs (AMD EPYC).", "r²SCAN single point in VASP, and its Bader charges in critic2, 2 runs (144 atoms): 209 to 274 s each on 16 vCPUs (AMD EPYC).", "r²SCAN single points without a core hole and with each, in VASP, from a semilocal warm-up, 3 runs (144 atoms): 580 to 891 s each on 16 vCPUs (AMD EPYC, Intel Xeon).", "HSE06 single point without a core hole, in VASP, from a semilocal warm-up, 2 runs (144 atoms): 1,096 to 1,440 s each on 16 vCPUs (AMD EPYC, Intel Xeon).", "HSE06 single point with a core hole, in VASP, from a semilocal warm-up, 5 runs (144 atoms): 1,254 to 1,667 s each on 16 vCPUs (AMD EPYC, Intel Xeon).", "PBEsol single points without a core hole and with each, in VASP, from a semilocal warm-up, 3 runs (144 atoms): 370 to 549 s each on 16 vCPUs (AMD EPYC).", "PBEsol single point without a core hole, in VASP, from a semilocal warm-up (144 atoms): 222 s on 16 vCPUs (AMD EPYC)."]}